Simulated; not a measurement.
{"property": "XPS core-level shifts at a defect", "host": "β-Si₃N₄", "formula": "Si3N4", "space_group": "P6_3/m", "defect": "P on a site of Si next to P on a site of Si", "symbol": "P_Si–P_Si(-2)", "charge": -2, "series": ["Core-level shifts of P in β-Si₃N₄", "Core-level shifts of the host's atoms around a guest on a site of Si next to P on a site of Si in β-Si₃N₄"], "method": "Every value is calculated by DFT, and not measured, in the plane-wave PAW program VASP 6.6.1. The cell has 168 sites, on a lattice from r²SCAN in our DFT code, with one mean-value k-point, a cutoff of 410 eV and the PAW files N, P_GW and Si_GW. The start is the lowest state of this charge in an earlier search of many sites, shapes and spins, in r²SCAN and HSE06. Its relaxation is in the meta-GGA r²SCAN, as a closed shell. That state's bonds, charges and core levels are used to choose at most three atoms, within 5.5 Å of the defect. On that structure, r²SCAN, the screened hybrid HSE06 and the GGA PBEsol give each one's binding energy as the difference of two total energies (ΔSCF), without and with a whole core hole. Its electron leaves the cell, the valence electrons relax, and the atoms and the other core electrons are held. The hole has no spin, and there is no spin–orbit coupling. Such an energy holds a constant of the PAW file, so only its shift is given, from a reference in the same supercell. Our own code aligns each cell with the perfect one by its far atoms' core levels, and takes out the potential of a charged defect's images, as Kumagai and Oba's point charges (Phys. Rev. B 89, 195205) in the crystal's calculated static permittivity. Bader charges are from critic2, with the smooth valence density summed in the whole density's basins, so they can differ from all-electron ones. The warm-ups start from neutral atoms' density, which in a charged cell draws a harmless warning from VASP's mixer (BRMIX).", "definitions": "A positive shift is to a higher binding energy. It's that between two peaks of one sample, with one Fermi level, in the limit of few defects. A defect that moves the Fermi level also moves all the peaks together, which isn't counted. A charged defect's own potential is counted, with no screening by free carriers or by a nearby defect of the other sign. The initial-state part is from the Kohn–Sham core level in the ground state, and the screening part is the rest, which is negative where the electrons screen the hole better than at the reference. The final state is the one that an SCF with a closed shell reached, and there are no satellites, widths or intensities. Few atoms lie beside a dilute defect, so a shift doesn't show that its peak could be seen. A small v is a vacancy.", "lab_check": "This method missed its lab check, whose mark was a mean miss of 25%. On 36 shifts of a host's atom with one or two known bonds changed, r²SCAN's mean miss was 0.63 eV, or 56% of the measured shifts' mean size (59% in HSE06 and 52% in PBEsol). Of the 34 that were measured at 0.3 eV or more, it gave 33 the right sign and 1 almost no shift, but it gave the smaller shift of Si–H in silicon the wrong sign. All are lines of O, C, Si, Ge or As, so no metal's line was checked, and none was measured at a lone defect in a bulk crystal. They are of the same bond at a surface, at an interface or in a film, where its strain, screening and charge differ. Our shift was too large in 13 of the 14 where our defect was charged (mostly O–H), and too small in 15 of the 22 where it was neutral. On 6 shifts between two forms of a guest, mostly in heavily doped or implanted samples, r²SCAN's mean miss was 2.55 eV (89%), with every sign right. Most of that miss is from two shifts in SiO₂ between forms of opposite charge, which it made about 2.5 times too large.", "known_error": "In our tests in r²SCAN, a cell about twice as large moved 35 shifts at 16 charged defects by a mean 0.02 eV (1.5% of their mean size) and at most 0.08, and 12 shifts at 6 neutral ones by a mean 0.04 eV (6%) and at most 0.15, at a deep defect in silicon. A cutoff of 600 eV with harder PAW files for the light elements moved 20 shifts by a mean 0.01 eV (0.7%). Like atoms' core levels in the perfect cells differ by up to 0.04 eV, and mostly by under 0.01, so a shift of under 0.1 eV means little. Searching 61 defects again, with three times the random moves, found a lower state at 7 of their 183 stable charges (4%).", "notes": ["In our tests on a few gas molecules, the frozen core of this PAW file for P made P 2p shifts about 8% larger than all-electron ΔSCF's in PySCF."], "lines": [{"line": "P 2p", "atom": "P1", "which": "the defect's own P", "neighbours_in_r²SCAN": "2 N at 1.79 to 1.80 Å and 1 Si at 2.23 Å", "Bader_charge_in_r²SCAN_e": 0.63, "against": "the line of P_Si(+1) in the same crystal", "shift_eV": {"r²SCAN": -6.61, "HSE06": -6.67, "PBEsol": -6.17}, "agreement_between_methods": "The three methods agree on the sign. They span 0.50 eV, or 8% of their mean size.", "parts_in_r²SCAN_eV": {"initial_state": -6.31, "screening": -0.3}, "alignment_and_images_included_in_r²SCAN_eV": -1.25, "reference_sites_in_r²SCAN": [{"neighbours": "4 N at 1.65 to 1.66 Å", "Bader_charge_e": 3.45}]}, {"line": "P 2p", "atom": "P2", "which": "the defect's own P", "neighbours_in_r²SCAN": "4 N at 1.53 to 1.71 Å", "Bader_charge_in_r²SCAN_e": 3.43, "against": "the line of P_Si(+1) in the same crystal", "shift_eV": {"r²SCAN": -2.29, "HSE06": -2.31, "PBEsol": -2.22}, "agreement_between_methods": "The three methods agree on the sign. They span 0.09 eV, or 4% of their mean size.", "parts_in_r²SCAN_eV": {"initial_state": -2.31, "screening": 0.02}, "alignment_and_images_included_in_r²SCAN_eV": -1.24, "reference_sites_in_r²SCAN": [{"neighbours": "4 N at 1.65 to 1.66 Å", "Bader_charge_e": 3.45}]}, {"line": "N 1s", "atom": "N3", "which": "the N whose bonds the defect changes most, or one of several such, which is on or near a site of its own, 1.5 Å from the nearest part of the defect", "neighbours_in_r²SCAN": "1 P at 1.53 Å and 1 Si at 1.66 Å", "Bader_charge_in_r²SCAN_e": -2.12, "against": "the line of N on the same kind of site in the perfect crystal", "shift_eV": {"r²SCAN": -2.08, "HSE06": -2.13, "PBEsol": -2.02}, "shift_from_the_mean_line_of_all_its_sites_eV": {"r²SCAN": -2.39, "HSE06": -2.44, "PBEsol": -2.3}, "agreement_between_methods": "The three methods agree on the sign. They span 0.11 eV, or 5% of their mean size.", "parts_in_r²SCAN_eV": {"initial_state": -2.03, "screening": -0.05}, "alignment_and_images_included_in_r²SCAN_eV": -0.84, "reference_sites_in_r²SCAN": [{"share": 0.75, "neighbours": "3 Si at 1.73 to 1.74 Å", "Bader_charge_e": -2.31, "shift_from_the_mean_eV": 0.1}, {"is_this_atom's": true, "share": 0.25, "neighbours": "3 Si at 1.73 Å", "Bader_charge_e": -2.31, "shift_from_the_mean_eV": -0.3}]}], "structure_in_r²SCAN": {"shape": "One P lies between the sites, with 2 N at 1.79 to 1.80 Å and 1 Si at 2.23 Å. One P lies on a 4-fold site of Si, with 4 N at 1.53 to 1.71 Å. A 4-fold site of Si is empty, 1.81 Å from the P and 2.96 Å from the P. Those two atoms are 4.69 Å apart.", "largest_force_eV_per_Å": 0.03, "triplet_above_the_closed_shell_at_this_structure_and_k_point_eV": 2.59, "nearest_and_most_shifted_atoms": {"columns": "atom, x, y and z (Å from the defect's middle), Bader charge (e), and initial-state shift (eV; N 1s, P 2p and Si 2p) from its own site in the perfect crystal, or for one of the defect's own atoms from its reference", "rows": ["P1 1.458 1.545 0.364 +0.63 -6.31", "P2 -1.627 -1.945 -0.185 +3.43 -2.31", "N3 -1.554 -0.414 -0.174 -2.12 -2.03", "N4 -0.121 -2.710 -0.178 -2.24 -0.24", "N5 -2.400 -2.540 -1.583 -2.25 -0.13", "N6 -2.397 -2.546 1.218 -2.25 -0.10", "N7 1.132 0.066 1.316 -2.20 -1.12", "N8 -0.118 2.176 -0.224 -2.17 -1.49", "N9 1.027 -0.260 -1.785 -2.20 -3.33", "Si10 0.069 3.022 1.283 +3.02 -1.55", "Si11 2.619 -0.790 1.261 +3.08 -1.01", "Si12 0.203 0.367 -3.035 +3.08 -1.86", "N13 3.486 -0.394 -0.189 -2.31 -1.11", "Si14 0.188 0.433 2.708 +3.07 -1.08", "Si15 -1.620 -1.980 2.702 +3.08 -0.50", "Si16 -1.618 -1.980 -3.075 +3.08 -0.62", "Si17 -0.060 3.058 -1.657 +3.08 -1.30", "N18 -0.113 2.131 2.804 -2.31 -1.24", "Si19 2.563 -0.778 -1.656 +3.07 -1.84"]}, "references": {"P_Si(+1)": "One P lies on a 4-fold site of Si, with 4 N at 1.65 to 1.66 Å."}, "primitive_cell_Å": ["0.0000 0.0000 -2.9061", "3.8027 -6.5865 0.0000", "-7.6055 0.0000 0.0000"], "supercell_matrix": [[0, 2, 1], [0, 1, -1], [-4, -1, 0]], "nearest_image_Å": 13.2}, "run_times": ["r²SCAN relaxation in VASP, with core levels and a triplet's single point, 2 runs (168 atoms): 785 to 1,056 s each on 16 vCPUs (AMD EPYC).", "r²SCAN relaxation of the perfect cell in VASP, with core levels and Bader charges (168 atoms): 447 s on 16 vCPUs (AMD EPYC).", "r²SCAN single point in VASP, and its Bader charges in critic2, 3 runs (168 atoms): 211 to 265 s each on 16 vCPUs (AMD EPYC, Intel Xeon).", "r²SCAN single points without a core hole and with each, in VASP, from a semilocal warm-up, 3 runs (168 atoms): 357 to 962 s each on 16 vCPUs (AMD EPYC, Intel Xeon).", "HSE06 single point without a core hole, in VASP, from a semilocal warm-up, 3 runs (168 atoms): 534 to 902 s each on 16 vCPUs (AMD EPYC, Intel Xeon).", "HSE06 single point with a core hole, in VASP, from a semilocal warm-up, 6 runs (168 atoms): 635 to 931 s each on 16 vCPUs (AMD EPYC, Intel Xeon).", "PBEsol single points without a core hole and with each, in VASP, from a semilocal warm-up, 3 runs (168 atoms): 196 to 331 s each on 16 vCPUs (AMD EPYC, Intel Xeon).", "PBEsol single point without a core hole, in VASP, from a semilocal warm-up (168 atoms): 168 s on 16 vCPUs (AMD EPYC)."]}